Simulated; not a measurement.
{"formula": "VIrGa", "space_group": "P-62m", "property": "altermagnetism and spin splitting", "method": {"name": "r²SCAN", "program": "dft", "known_error": "Its classing of a given order agreed with a second analysis for all 137 antiferromagnets in our tests, so it is as sure as the calculated order and structure."}, "notes": ["The values leave out spin–orbit coupling."], "caution": "The crystal's structure or ground state is in some doubt; see the notes after the results.", "structure": {"cell": {"a": 7.208, "c": 2.814}, "sites": [["V", "3f", 0.365, 0, 0], ["Ir", "1a", 0, 0, 0], ["Ir", "2d", "1/3", "2/3", 0.5], ["Ga", "3g", 0.7015, 0, 0.5]], "relaxed_in": "r²SCAN", "starting_structure": "a calculated one from the Open Quantum Materials Database"}, "values": {"is_altermagnet": false, "largest_spin_moment_within_a_sphere_μB": 0.83}, "ground_state": {"method": "r²SCAN", "program": "dft", "energy_above_hull_meV_per_atom": 2, "magnetic_order": "antiferromagnetic"}, "notes_on_the_results": {"notes": ["In the calculated order, spins are opposed in all of the V–V pairs at 2.81 Å and in 2/3 at 3.98 Å. The real crystal's pattern can be another.", "It isn't an altermagnet, since a translation takes one spin's atoms to the other's, which makes the two spins' bands the same at every k-point. None of the orders that were searched is one.", "The remaining notes are on the crystal's structure and ground state.", "Only some starts reach its moments, and DFT often gives such a metal moments that the real one lacks, so this one's may not be real."]}}